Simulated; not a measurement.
{"material": "amorphous P₁₀Se₆₀Te₃₀", "nominal_atomic_percent": {"P": 10.0, "Se": 60.0, "Te": 30.0}, "how_its_cells_were_made": "A learned potential (a NEP) cooled 6 melts of about 100 atoms (starting temperature 1200 K) at 0.7 K/ps, under 0.3 GPa, and another, PET-MAD, annealed them. VASP, in r²SCAN+rVV10 without spin, then relaxed each glass's atoms and volume at 0 K. The melts were cooled under a load, which was chosen to bring six trial glasses near their measured densities. So fast a quench leaves more disorder than a real glass has, and the composition may really crystallise or unmix.", "cell": "Number 3 of 6. One cell's values scatter about the glass's.", "atoms_in_the_cell": {"P": 10, "Se": 60, "Te": 30}, "structure": {"method": "A learned potential's quench, last relaxed in r²SCAN+rVV10 by our DFT code.", "cubic_cell_side_angstrom": 14.648, "positions_angstrom": {"P": [[10.84, 10.81, 8.53], [11.32, 4.92, 14.35], [1.73, 13.44, 3.32], [6.69, 0.48, 11.92], [13.64, 0.64, 7.41], [8.53, 4.09, 8.9], [2.15, 0.27, 6.27], [12.82, 8.39, 1.26], [0.19, 14.35, 0.69], [8.55, 11.28, 11.04]], "Se": [[0.16, 14.42, 9.02], [0.41, 1.75, 5.99], [3.84, 7.45, 4.05], [13.08, 10.56, 1.78], [11.66, 10.09, 10.56], [10.54, 8.27, 1.25], [7.36, 2.36, 4.53], [6.93, 3.67, 13.63], [9.8, 4.64, 7.07], [9.0, 13.4, 10.31], [5.71, 0.33, 13.97], [6.03, 6.73, 3.55], [13.42, 7.74, 9.36], [2.45, 13.9, 1.19], [14.57, 3.45, 1.62], [1.74, 3.95, 12.3], [11.82, 12.98, 13.37], [13.69, 5.28, 6.25], [6.4, 9.45, 1.28], [0.33, 11.89, 12.14], [2.87, 4.83, 8.17], [4.31, 6.5, 14.15], [9.89, 5.98, 12.86], [8.06, 5.61, 5.82], [7.69, 5.96, 13.67], [11.23, 13.5, 2.43], [3.05, 0.49, 4.19], [5.82, 4.96, 2.03], [10.83, 2.64, 14.12], [1.05, 5.98, 5.21], [2.02, 0.06, 12.52], [14.61, 1.84, 14.55], [12.69, 2.53, 8.2], [13.29, 8.49, 13.66], [11.26, 9.05, 7.13], [6.28, 11.39, 11.37], [10.12, 3.69, 10.5], [7.82, 9.24, 14.06], [7.87, 7.76, 6.97], [4.64, 10.93, 8.43], [0.6, 9.63, 4.71], [14.32, 14.55, 2.87], [8.89, 14.53, 12.4], [7.8, 9.48, 5.45], [3.07, 10.28, 14.01], [12.17, 14.03, 6.43], [9.6, 4.79, 2.44], [12.74, 4.79, 12.52], [4.53, 13.24, 7.91], [4.57, 4.7, 6.63], [13.82, 6.96, 2.42], [4.56, 7.98, 9.55], [7.35, 2.24, 8.35], [3.92, 1.48, 7.18], [3.32, 10.16, 6.62], [8.54, 13.54, 6.57], [5.47, 2.89, 3.12], [7.29, 5.65, 9.58], [8.53, 10.5, 8.88], [6.69, 2.69, 11.4]], "Te": [[3.62, 5.55, 11.85], [2.35, 11.4, 10.63], [2.27, 4.46, 1.73], [3.61, 13.98, 10.45], [14.61, 6.34, 13.36], [6.32, 8.89, 11.98], [9.6, 1.05, 3.31], [4.05, 7.52, 6.71], [13.86, 11.82, 5.51], [0.99, 10.49, 2.35], [0.2, 11.6, 8.14], [12.58, 12.52, 11.14], [4.89, 11.53, 0.86], [11.43, 3.28, 3.48], [2.55, 8.12, 0.55], [2.87, 2.38, 9.3], [14.06, 5.35, 8.77], [9.93, 7.12, 3.42], [2.56, 4.0, 4.49], [2.22, 7.72, 10.51], [8.65, 2.06, 0.63], [6.4, 13.11, 5.27], [7.21, 13.62, 2.62], [10.33, 10.32, 5.13], [4.03, 11.16, 3.41], [0.75, 8.79, 8.01], [9.27, 11.91, 2.04], [3.62, 1.86, 13.24], [11.2, 1.47, 10.04], [9.16, 1.35, 6.66]]}}, "density": {"method": "The volume that VASP's r²SCAN+rVV10 gave after the learned potential's quench.", "known_error": "It was about 4% under the measured density in 32 chalcogenide glasses and films.", "g_per_cm3": 4.69}, "thermal_conductivity": {"method": "Calculated by the harmonic theory of Allen and Feldman, in r²SCAN+rVV10 without spin, by our plane-wave PAW DFT code. That relaxed the cell's atoms again at its volume, to 0.003 eV/Å, and found its force constants by perturbation theory, at 300 eV and Γ. They were interpolated to 4×4×4 wavevectors. The long-ranged forces of the Born charges are left out in this cell, where the filled and empty levels at that k-point, which may be a defect's, lie within 0.5 eV, and the levels there are smeared by 0.05 eV. A mode's diffusivity sums its couplings to the others by the heat flux, and we gave that sum's delta function a Gaussian's standard deviation of 0.32 meV, which is four spacings of the lower half of the modes. The modes have Bose–Einstein statistics, and the structure is frozen at every temperature. Anharmonicity, the long free paths of sound waves, any electrons' heat and a film's interfaces are left out.", "known_error": "It usually reads low, and it failed its check on changes. For about 35 chalcogenide glasses and films at room temperature, it gave a median of about 0.75 of the measured value, and 0.6 to 1.15 for eight in ten. Most bulk selenides read about 0.7, as did Ge₂Sb₂Te₅, the best-measured film, while one laboratory's films and two Te-rich glasses mostly read high. It followed the changes among bulk Ge–Ga–Se glasses, but among like tellurides it did worse than assuming none. Other temperatures are unchecked, and many such glasses soften or crystallise below 600 K.", "at_300_k_w_per_m_k": 0.136, "along_x_y_and_z_at_300_k_w_per_m_k": [0.114, 0.17, 0.124], "by_temperature_w_per_m_k": {"100 K": 0.128, "150 K": 0.133, "200 K": 0.135, "250 K": 0.135, "300 K": 0.136, "400 K": 0.136, "500 K": 0.137, "600 K": 0.137}}, "run_times": ["r²SCAN+rVV10 relaxation, perturbation theory and Allen–Feldman sums in our DFT code (100 atoms): 989 s on 16 vCPUs (AMD EPYC)."]}